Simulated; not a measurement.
{"material": "amorphous Si₉₅P₅ oxide", "family": "silicate glasses and oxynitrides", "design": {"base": "Si", "second": "P", "second_percent": 5, "third": null, "third_percent": 0, "fourth": null, "fourth_percent": 0, "nitrogen": 0}, "nominal_atomic_percent": {"O": 66.94, "P": 1.65, "Si": 31.4}, "method": "One cell of this glass, which learned potentials quenched from the melt and DFT then relaxed. One cell's values scatter about the glass's. Springs kept the hot anions from pairing. So fast a quench leaves more disorder than a real glass has, and the composition may really crystallise or unmix. VASP then calculated the cells in r²SCAN+rVV10 at one k-point, without spin. A cell counts as relaxed if no force is over 0.15 eV/Å. A learned potential proposes how the ions follow a strain or a field, and directions in which it slides are pinned. That can leave one cell's modulus a fifth too high. The moduli are Voigt's averages, an upper bound. Neighbours are counted within 1.32 times the cation's usual distance to its three nearest anions, and their means are over the cations. The mean bond length averages each kind of bond's median. The formation energy is from the elements' crystals and molecules, whose runs had their own cutoff and k-meshes, with no correction. The electrons' responses are plain r²SCAN's. The spectrum is of independent electrons on a finer mesh, with the empty bands raised by HSE06's shift. Tauc's line is fitted where α is 30,000 to 200,000 per cm, and no gap is given where it ends well below the cells' lowest transitions. The index is at 633 nm, from ε∞ in a finite field, with that spectrum's dispersion.", "check_against_measurements": {"summary": "Against measurements on dense films and bulk glasses of oxides and oxynitrides, this method's mean error, and its root-mean-square error in a change, were: density 1% low and 5% (45 cases); Young's modulus 18% low and 21% (29 cases); index 1% high and 3% (34 cases); dielectric constant κ 3% low and 37% (76 cases); Tauc gap 13% low and 23% (31 cases, and 1 with no value). Over amorphous materials of all sorts, they were 1% high and 2% for 50 bond lengths, and 1% high and 13% for 53 coordination numbers. No formation energy or thermal conductivity was compared.", "properties": {"density": {"bar": "met", "least_change_taken_as_resolved": "12%"}, "Young's modulus": {"bar": "missed, with an error in a change of 21% (23% among films), against a bar of 11% and 64% for predicting no change", "least_change_taken_as_resolved": "26%"}, "refractive index": {"bar": "missed, with an error in a change of 4.1% among films, against a bar of 3.5% and 19% for predicting no change", "least_change_taken_as_resolved": "7%"}, "dielectric constant κ": {"bar": "missed, with an error in a change of 37% (45% among films), against a bar of 15% and 90% for predicting no change", "least_change_taken_as_resolved": "57%"}, "Tauc gap": {"bar": "missed, with an error in a change of 23%, against a bar of 9% and 39% for predicting no change", "least_change_taken_as_resolved": "26%"}, "mean bond length": {"bar": "missed, with an error in a change of 2.7% among films, against a bar of 2% and 22% for predicting no change", "least_change_taken_as_resolved": "4%"}, "mean coordination number": {"bar": "missed, with an error in a change of 13% (15% among films), against a bar of 10% and 69% for predicting no change", "least_change_taken_as_resolved": "17%"}}}, "atoms_in_the_cell": {"O": 67, "P": 2, "Si": 31}, "density_g_per_cm3": 2.122, "youngs_modulus_gpa": 50.089, "mean_coordination": 4.0, "mean_bond_length_angstrom": 1.618, "formation_energy_ev_per_atom": -2.903, "static_dielectric_constant": 3.548, "refractive_index": 1.44, "tauc_gap_ev": 8.175, "bulk_modulus_gpa": 28.665, "shear_modulus_gpa": 20.719, "electronic_dielectric_constant": 2.053, "hse06_gap_between_levels_at_gamma_ev": 6.715, "failures": [], "structure_from_the_learned_potential": {"cubic_cell_side_angstrom": 11.634, "positions_angstrom": {"O": [[6.578, 9.538, 9.426], [10.561, 11.015, 3.758], [10.321, 3.694, 9.61], [7.304, 7.391, 10.801], [6.935, 5.752, 1.198], [6.214, 1.882, 3.598], [6.447, 0.553, 9.536], [4.872, 0.095, 4.821], [5.559, 10.98, 7.43], [9.804, 0.432, 11.356], [8.235, 8.63, 4.825], [8.282, 4.968, 10.714], [5.774, 3.84, 8.262], [8.046, 2.488, 10.061], [11.327, 1.725, 4.917], [5.652, 9.345, 5.388], [1.439, 3.584, 5.379], [9.679, 3.139, 0.418], [2.764, 1.396, 6.067], [3.468, 3.813, 7.051], [4.748, 7.876, 10.176], [5.736, 11.35, 2.191], [8.192, 4.444, 7.09], [11.452, 2.895, 7.346], [3.374, 3.359, 9.646], [4.326, 10.744, 9.856], [10.605, 10.071, 1.329], [1.098, 4.558, 8.957], [7.326, 6.454, 3.717], [2.517, 5.022, 2.093], [10.341, 4.109, 5.36], [9.133, 6.415, 5.662], [10.579, 5.368, 7.609], [8.965, 0.323, 8.769], [2.05, 0.043, 10.748], [3.263, 10.583, 6.418], [9.873, 1.957, 2.798], [2.236, 6.939, 10.242], [7.434, 1.988, 7.521], [3.088, 9.784, 0.485], [2.703, 7.576, 1.788], [1.193, 9.595, 2.45], [5.887, 9.312, 0.356], [4.043, 5.911, 0.117], [0.476, 0.553, 2.443], [11.465, 11.504, 9.279], [0.103, 5.948, 1.52], [9.528, 9.892, 10.495], [4.133, 5.683, 8.981], [1.542, 4.227, 11.495], [2.13, 9.315, 9.674], [7.289, 11.078, 4.27], [0.246, 3.42, 1.976], [4.827, 6.43, 2.593], [2.175, 0.378, 8.185], [0.899, 8.462, 0.041], [9.341, 6.718, 0.737], [1.034, 2.172, 9.881], [6.244, 3.487, 5.693], [9.639, 4.671, 2.464], [6.593, 9.013, 2.853], [8.032, 10.514, 1.132], [3.96, 3.14, 4.535], [5.993, 4.287, 3.19], [9.885, 7.144, 3.244], [0.035, 7.848, 9.346], [0.869, 11.262, 6.107]], "P": [[1.202, 8.123, 10.153], [2.147, 0.056, 6.637]], "Si": [[7.732, 1.35, 8.974], [3.819, 6.573, 10.284], [6.306, 5.768, 2.677], [10.184, 6.143, 1.996], [11.271, 4.145, 8.402], [9.531, 5.074, 6.413], [9.087, 3.572, 10.623], [6.027, 0.312, 3.69], [1.965, 8.868, 1.232], [11.552, 3.081, 5.732], [9.437, 10.584, 0.365], [2.905, 3.003, 5.761], [6.908, 3.467, 7.147], [6.173, 8.511, 10.608], [6.954, 9.477, 4.38], [10.949, 0.981, 3.559], [4.194, 4.149, 8.465], [7.968, 6.213, 0.044], [2.975, 10.371, 10.616], [3.543, 6.214, 1.649], [4.852, 10.632, 6.021], [11.573, 10.623, 2.496], [8.662, 7.148, 4.324], [6.555, 10.059, 1.606], [1.225, 0.632, 9.497], [1.11, 4.65, 1.366], [5.709, 10.851, 9.034], [5.567, 3.2, 4.27], [1.804, 3.581, 10.047], [9.977, 11.356, 9.859], [10.244, 3.258, 1.915]]}}, "structure_relaxed_by_dft": {"cubic_cell_side_angstrom": 11.619, "positions_angstrom": {"O": [[6.56, 9.525, 9.395], [10.525, 10.993, 3.749], [10.326, 3.69, 9.598], [7.299, 7.392, 10.783], [6.932, 5.75, 1.187], [6.218, 1.888, 3.604], [6.436, 0.556, 9.53], [4.858, 0.096, 4.804], [5.542, 10.989, 7.413], [9.788, 0.433, 11.321], [8.235, 8.631, 4.815], [8.282, 4.966, 10.693], [5.768, 3.829, 8.255], [8.048, 2.486, 10.032], [11.305, 1.723, 4.913], [5.642, 9.334, 5.382], [1.439, 3.578, 5.358], [9.677, 3.136, 0.416], [2.762, 1.389, 6.065], [3.454, 3.791, 7.052], [4.733, 7.863, 10.166], [5.727, 11.342, 2.177], [8.198, 4.43, 7.11], [11.457, 2.899, 7.339], [3.38, 3.335, 9.649], [4.313, 10.732, 9.838], [10.604, 10.068, 1.308], [1.118, 4.555, 8.958], [7.329, 6.456, 3.704], [2.524, 5.002, 2.11], [10.327, 4.11, 5.357], [9.107, 6.407, 5.663], [10.587, 5.374, 7.6], [8.948, 0.315, 8.74], [2.037, 0.038, 10.737], [3.249, 10.568, 6.408], [9.839, 1.951, 2.799], [2.224, 6.928, 10.256], [7.41, 1.973, 7.496], [3.085, 9.771, 0.496], [2.688, 7.554, 1.784], [1.183, 9.578, 2.461], [5.875, 9.311, 0.342], [4.035, 5.888, 0.121], [0.468, 0.555, 2.446], [11.449, 11.472, 9.254], [0.11, 5.934, 1.52], [9.507, 9.868, 10.472], [4.109, 5.666, 8.974], [1.538, 4.202, 11.496], [2.13, 9.292, 9.67], [7.275, 11.071, 4.262], [0.242, 3.409, 2.0], [4.83, 6.442, 2.587], [2.173, 0.369, 8.172], [0.893, 8.462, 0.042], [9.334, 6.72, 0.739], [1.027, 2.164, 9.861], [6.248, 3.51, 5.682], [9.62, 4.67, 2.463], [6.585, 9.003, 2.846], [8.027, 10.496, 1.13], [3.962, 3.134, 4.53], [5.985, 4.293, 3.177], [9.891, 7.142, 3.247], [0.032, 7.84, 9.337], [0.859, 11.258, 6.097]], "P": [[1.196, 8.109, 10.147], [2.14, 0.055, 6.628]], "Si": [[7.72, 1.346, 8.952], [3.806, 6.559, 10.278], [6.306, 5.772, 2.666], [10.178, 6.139, 1.997], [11.277, 4.151, 8.396], [9.522, 5.075, 6.418], [9.086, 3.569, 10.605], [6.015, 0.32, 3.675], [1.959, 8.854, 1.24], [11.539, 3.08, 5.721], [9.424, 10.572, 0.354], [2.903, 2.995, 5.75], [6.904, 3.465, 7.139], [6.161, 8.503, 10.583], [6.948, 9.469, 4.376], [10.917, 0.976, 3.562], [4.187, 4.131, 8.46], [7.966, 6.212, 0.035], [2.97, 10.356, 10.61], [3.54, 6.198, 1.654], [4.838, 10.622, 6.006], [11.55, 10.608, 2.495], [8.662, 7.148, 4.322], [6.543, 10.048, 1.597], [1.217, 0.623, 9.479], [1.115, 4.631, 1.382], [5.695, 10.845, 9.016], [5.568, 3.209, 4.263], [1.809, 3.563, 10.048], [9.959, 11.326, 9.827], [10.224, 3.252, 1.918]]}}, "run_times": ["melt and quench on the learned potential PET-MAD-S 1.6 (with VASP's single points, to correct its pressure), 5 runs (100 atoms): 3,804 to 7,170 s each on 4 vCPUs (AMD EPYC, Intel Xeon).", "r²SCAN+rVV10 relaxation in VASP, 6 runs (99 to 100 atoms): 264 to 518 s each on 16 vCPUs (AMD EPYC, Intel Xeon).", "r²SCAN response to a field in VASP, 4 runs (99 to 100 atoms): 648 to 1,640 s each on 16 vCPUs (AMD EPYC, Intel Xeon).", "r²SCAN response to a field in VASP (again, by damped steps, as the Born charges had missed their sum rule), 3 runs (99 to 100 atoms): 915 to 2,924 s each on 16 vCPUs (AMD EPYC, Intel Xeon).", "r²SCAN+rVV10 force constants in VASP, 4 runs (99 to 100 atoms): 518 to 717 s each on 16 vCPUs (AMD EPYC, Intel Xeon).", "r²SCAN+rVV10 elastic constants in VASP, 6 runs (99 to 100 atoms): 817 to 1,442 s each on 16 vCPUs (AMD EPYC).", "HSE06 levels in VASP, 4 runs (99 to 100 atoms): 117 to 160 s each on 16 vCPUs (AMD EPYC).", "r²SCAN optical spectrum in VASP, 4 runs (99 to 100 atoms): 417 to 1,061 s each on 16 vCPUs (AMD EPYC).", "melt and quench on the learned potential PET-MAD-S 1.6 (99 atoms): 6,777 s on 4 vCPUs (AMD EPYC)."]}